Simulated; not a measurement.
{"film": "amorphous In–Ga–Zn oxide (In:Ga:Zn = 1:1:4)", "defect": "one added H", "method": "Plane-wave PAW DFT in VASP 6.6.1, with the potentials In_d, Ga_d_GW, Zn, O and H, at 450 eV, in a periodic amorphous cell of about 72 metal atoms, made self-consistent at the one k-point (¼, ¼, ¼). Each run begins with a rough one in PBEsol, which in a charged cell gives a BRMIX warning, as it starts from neutral atoms. Every run is a single point at a structure that r²SCAN relaxed in our DFT code, in a cell that a learned potential had quenched. A defect's structure is a minimum from a search about one site. It needn't be the lowest there, nor its charge the stable one. The cell has one defect for about 100 O, and a uniform background cancels any charge. Its O are matched to the perfect film's by the least movement, which also names any vacant site, and a distance from the defect is from the nearest of that site and its H. r²SCAN and LAK are meta-GGAs, and HSE06 is a screened hybrid. A quadrupole coupling, as NMR sees it, is C_Q = eQV_zz/h, where V_zz is the largest principal value in size of the electric field gradient at the nucleus, with the atoms at rest and no spin. η is that tensor's asymmetry, from 0 to 1, and near 1 the sign of C_Q means little. Q is 2.85783 for ²H, −25.58 for ¹⁷O, 772 for ¹¹⁵In, 107 for ⁷¹Ga and 122 for ⁶⁷Zn, in mb (Pyykkö, Mol. Phys. 116, 1328, 2018), the last good to 8%. The cores are frozen, so their polarisation is left out. The atoms described are any H, any hydroxyl's O, the nearest metal to any H on metal and, where electrons are trapped, the nearby metal or pair of metals whose spheres gain most s electrons in r²SCAN. Beside an H, those must also match the metals that hold the electrons in our DFT code. If that leaves no O or no metal, the most changed one is added, which is that within 4 Å whose 1s level the defect moves most, up or down. In, Ga and Zn count as bonded to O within 2.65, 2.35 and 2.5 Å, and to H within 2.45, 2.2 and 2.25, and H to O within 1.3.", "film's_making": "The film is modelled by 6 cubic, periodic and stoichiometric cells of 156 atoms, with no surface and no hydrogen of their own. A learned potential cooled each from a melt, at 10 K/ps from 1,900 to 700 K, at no pressure. 2 more of this film's cells were dropped for beginning to crystallise. r²SCAN relaxed the cells to zero pressure, though a cube keeps a shear stress of about 1 GPa, and aged them: it put a vacancy (neutral, and +2) or a proton at each O, or a hydride beside each metal atom, relaxed, undid that and relaxed again, and kept any form that was over 0.04 eV lower with no O–O or metal–metal bond. A wider search can still find lower ones. A sputtered or ALD film isn't made so, and its structure may differ.", "known_errors": "Against PySCF's r²SCAN with all electrons in 11 small molecules, the gradients at In, Ga and Zn were on average 10 to 12% too small with the usual potentials, and 2 to 4% with semicore ones, which free the next s and p shells. With either they were about 4% too small at O, and 3% too large at H. In four cells of amorphous InGaZnO₄, semicore potentials raised In's by 10%, Ga's by 9% and Zn's by 4%. No value here is corrected for that. In five defects' cells with the usual potentials, a cutoff of 600 eV or four k-points moved an element's in r²SCAN by under 1% on average. No larger cell was tried, and no second code has repeated a film.", "lab_check": "Against seven measured couplings of Zn, Ga and O in crystalline oxides and hydroxides, r²SCAN's median miss was 20%, which misses our bar of 15%, LAK's 20% and HSE06's 18%. r²SCAN's were 20 to 26% too small at three Ga, 43% at the one Zn, and up to 17% too large at three O. With semicore potentials, which we tried afterwards, its median miss was 18%. We found none at In or H, or in a film.", "series": "Quadrupole couplings: added H atoms in amorphous In–Ga–Zn oxide (In:Ga:Zn = 1:1:4)", "cell": {"name": "cell 1, site 83", "atoms_with_no_defect": "In12 Ga12 Zn48 O84", "side_Å": 12.49, "film's_density_g/cm³": 5.7}, "charge": "+1", "hydrogen_is": "a hydroxyl", "atoms_within_4_Å_of_the_defect_or_described_below,_by_their_numbers_in_this_cell,_xyz_in_Å": "H 156: 0.00 0.00 0.00; O 111: 0.64 -0.25 0.74; O 117: -1.19 0.50 -0.98; Zn 35: 0.06 1.31 1.95; Ga 21: 0.63 -2.12 0.95; Ga 23: -2.06 -1.13 -1.41; Zn 71: 2.65 0.67 0.38; O 82: -2.07 0.92 1.74; O 83: 0.98 -2.79 -0.73; O 137: 0.00 2.97 0.83; O 125: -1.11 -2.51 1.41; Zn 57: 0.42 2.93 -1.09; O 118: 2.27 2.05 -1.09; In 3: -2.97 1.32 -0.08; O 128: 1.34 -0.79 -2.88; Zn 54: -1.21 1.05 -2.87; O 96: 2.10 1.74 1.87; Zn 43: -2.53 -1.07 1.87; O 84: 3.24 -0.86 -0.65; O 77: -3.29 -0.93 -0.06; Ga 17: 2.28 -1.98 -1.79; O 88: 0.31 2.19 -2.90; O 130: -1.82 -2.94 -1.55; In 0: 2.35 1.00 -2.90; O 85: -2.21 -0.68 -3.19; O 94: 1.89 -2.78 2.12", "about_this_form": ["The film doesn't go back once this defect is undone, so its changes include a lasting rearrangement."], "nuclei": [{"nucleus": "²H of atom 156", "is": "a hydroxyl's H", "neighbours_(and_how_many_O_each_metal_has)": "nearest O at 1.010 and 1.62 Å; its O has Ga at 1.88 Å (4 O), Zn at 2.05 Å (5 O), Zn at 2.24 Å (5 O)", "C_Q_MHz": {"r²SCAN": 0.174, "LAK": 0.172, "HSE06": 0.174}, "η": {"r²SCAN": 0.1, "LAK": 0.1, "HSE06": 0.1}}, {"nucleus": "¹⁷O of atom 111", "is": "a hydroxyl's O", "neighbours_(and_how_many_O_each_metal_has)": "Ga at 1.88 Å (4 O), Zn at 2.05 Å (5 O), Zn at 2.24 Å (5 O); H at 1.010 Å", "from_the_defect_Å": 1.01, "in_the_perfect_film": "Ga at 1.81 Å (4 O), Zn at 1.86 Å (4 O), Zn at 2.03 Å (5 O)", "moved_from_there_Å": 0.62, "in_the_perfect_film_in_r²SCAN": {"C_Q_MHz": 3.85, "η": 0.82}, "C_Q_MHz": {"r²SCAN": -4.49, "LAK": -4.71, "HSE06": -4.55}, "η": {"r²SCAN": 0.9, "LAK": 0.81, "HSE06": 0.93}}, {"nucleus": "⁶⁷Zn of atom 71", "is": "the most changed metal within 4 Å", "neighbours": "O at 1.91, 1.93, 2.06, 2.24 and 2.25 Å; nearest metal Ga at 2.87 Å", "from_the_defect_Å": 2.76, "in_the_perfect_film": "O at 1.89, 1.94, 2.03, 2.11 and 2.36 Å; nearest metal Ga at 2.90 Å", "moved_from_there_Å": 0.05, "in_the_perfect_film_in_r²SCAN": {"C_Q_MHz": -30.4, "η": 0.97}, "C_Q_MHz": {"r²SCAN": -31.0, "LAK": -31.5, "HSE06": -32.2}, "η": {"r²SCAN": 0.42, "LAK": 0.42, "HSE06": 0.41}}], "other_atoms_within_4_Å": {"columns": "the atom (and its neighbours), its distance from the defect in Å, C_Q in MHz in the perfect film in r²SCAN, the same here in r²SCAN, LAK and HSE06, and η here in r²SCAN", "rows": ["O 117 (InGaZn, was InGaZn2) 1.62 -2.15 -2.71 -2.70 -2.71 0.51", "Zn 35 (5 O, was 4 O) 2.35 -24.7 -9.0 -9.2 -9.3 0.30", "Ga 21 (4 O) 2.41 -8.0 10.5 10.5 10.8 0.52", "Ga 23 (4 O) 2.73 32.8 32.7 32.7 33.8 0.09", "O 82 (InGaZn2) 2.85 2.56 -2.29 -2.10 -2.48 0.53", "O 83 (Ga2Zn) 3.05 5.58 5.64 5.27 5.83 0.32", "O 137 (Zn4) 3.08 2.62 -2.62 -2.50 -2.69 0.77", "O 125 (GaZn3) 3.09 -2.45 -2.54 -2.40 -2.68 0.16", "Zn 57 (4 O) 3.16 23.1 22.5 23.0 23.2 0.89", "O 118 (InGaZn2) 3.24 2.23 2.21 2.14 2.28 0.14", "In 3 (5 O) 3.25 327 287 282 303 0.69", "O 128 (InGaZn) 3.27 5.38 5.60 5.22 5.84 0.09", "Zn 54 (4 O) 3.29 37.1 39.5 40.2 39.8 0.26", "O 96 (InZn3, was InZn2) 3.30 4.42 1.70 1.51 1.83 0.58", "Zn 43 (5 O) 3.32 -20.5 -13.3 -13.6 -13.5 0.36", "O 84 (GaZn3) 3.41 -2.42 -2.75 -2.62 -2.86 0.15", "O 77 (InGaZn2) 3.42 -1.83 -2.07 -1.96 -2.18 0.85", "Ga 17 (4 O) 3.51 -12.0 -13.6 -13.6 -14.2 0.38", "O 88 (InZn3) 3.64 2.51 2.20 2.13 2.17 0.23", "O 130 (Ga2Zn2) 3.79 3.55 3.61 3.40 3.78 0.35", "In 0 (5 O) 3.86 156 170 169 176 0.22", "O 85 (GaZn2) 3.94 3.65 3.87 3.72 4.01 0.15", "O 94 (Ga2Zn) 3.98 4.35 4.97 4.75 5.12 0.60"]}, "run_times": ["r²SCAN ground state, with core levels and field gradients, in VASP, 2 runs (156 to 157 atoms): 583 to 739 s each on 16 vCPUs (AMD EPYC).", "LAK ground state, with core levels and field gradients, in VASP (157 atoms): 746 s on 16 vCPUs (AMD EPYC).", "HSE06 ground state, with core levels and field gradients, in VASP (157 atoms): 2,417 s on 16 vCPUs (AMD EPYC)."]}